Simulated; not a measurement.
{"formula": "Mg3IrIn3", "space_group": "P6_3/mmc", "property": "Mössbauer parameters", "of": {"nucleus": "193Ir"}, "method": {"name": "r²SCAN", "program": "dft", "known_error": "These runs use's own PAW data, which differ from the ground state's."}, "notes": ["Spin–orbit coupling is left out, which can move the gradients at and beside Ir and In. In our tests it moved some heavy elements' by next to nothing, and Bi's in Bi₂Se₃ by over half."], "values": {"sites": {"Ir": {"isomer_shift_mm_per_s": -0.03, "quadrupole_splitting_mm_per_s": -1.09, "Vzz_1e21_V_per_m2": -7.09, "asymmetry": 0, "Vzz_axis": "along c"}}}, "structure": {"cell": {"a": 8.668, "c": 4.454}, "sites": [["Mg", "6h", 0.5571, 0.1142, 0.25], ["Ir", "2c", "1/3", "2/3", 0.25], ["In", "6h", 0.1489, 0.2978, 0.25]], "relaxed_in": "r²SCAN", "starting_structure": "a calculated one from the Alexandria database"}, "ground_state": {"method": "r²SCAN", "program": "dft", "energy_above_hull_meV_per_atom": 20, "magnetic_order": "none"}, "notes_on_the_results": {"notes": ["The parameters are for atoms at rest. Velocities are for the γ ray of 73 keV. The splitting has the sign of eQVzz, for the ground level's tabulated quadrupole moment Q of +751 mb (Stone, IAEA, INDC(NDS)-0833, 2021).", "At Ir, a coarser mesh of k-points changes the quadrupole splitting by 0.08 mm/s.", "By Löwdin's projections in the DFT code, Ir's d orbitals hold 8.56 electrons, and dxy + dx²−y² − (dxz + dyz)/2 − dz² is −0.15, with z along the axis of Vzz. These counts move charge from anions to cations, so they compare only between sites with like neighbours, and to about 0.03 electron. A positive imbalance makes Vzz more positive, but uneven p orbitals, which aren't counted, often outweigh it.", "The isomer shift is against Ir metal, from the density at the nucleus by a straight line that is fitted to the measured shifts of 7 sites. So few sites make the known error itself unsure, and five of them are complex ions, which we calculated in salts of our own choice."]}, "run_times": {"this_property": ["r²SCAN single point with electric field gradients (14 atoms, 896 k-points): 90 s on 4 vCPUs (Intel Xeon).", "r²SCAN single point with electric field gradients on a coarser k-mesh as a check (14 atoms, 396 k-points): 58 s on 4 vCPUs (Intel Xeon).", "r²SCAN single point (14 atoms, 396 k-points): 34 s on 4 vCPUs (AMD EPYC).", "Together these used 12 vCPU-minutes."]}}